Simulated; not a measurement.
{"formula": "Ca8AsP3I4", "space_group": "R-3m", "property": "point defect", "of": {"defect": "I vacancy", "site": ["I", "9d", 0.5, 0, 0.5]}, "method": {"name": "HSE06 supercell at one k-point, with the atoms held where r²SCAN+rVV10 left them after a search in PBEsol, and corrected for its size", "program": "VASP 6.6.1, with our DFT code for the band gap and the permittivities, and pydefect 0.10.1 for the correction", "known_error": "Seven anion vacancies' levels were 0.5 eV from measured ones on average."}, "notes": ["Charges from +1 to −1 were calculated, in a supercell of 64 atoms whose images lie 12.4 Å apart. There, at one mean-value k-point, away from Γ, VASP relaxed seven defect structures with PBEsol, and then, with r²SCAN+rVV10, the best at each charge that the defect held. A relaxation stops, often at its first step in the second functional, once it is predicted to gain under 4 meV more in the first or 8 meV in the second, and that gain is counted. One that runs out of steps may have up to 50 meV left. The size correction (after Kumagai and Oba) uses a static permittivity of 9.9 to 11.7 by axis. Of two sites it is on the one that is lowest at a charge of +1, by 0.12 eV in PBEsol. Its other charges were started only there, and on another site its levels may differ.", "The remaining notes are on the crystal's structure and ground state.", "The gap in r²SCAN+rVV10 is typically 20 to 30% too narrow, by our tests."], "structure": {"cell": {"a": 8.6, "c": 22.118}, "sites": [["Ca", "6c", 0, 0, 0.2697], ["Ca", "18h", 0.1648, 0.8352, 0.6026], ["As", "3a", 0, 0, 0], ["P", "9e", 0.5, 0, 0], ["I", "3b", 0, 0, 0.5], ["I", "9d", 0.5, 0, 0.5]], "relaxed_in": "r²SCAN+rVV10", "starting_structure": "a calculated one from the Alexandria database"}, "values": {"host_band_gap_eV": 2.27, "stable_charges": [1, 0], "transition_levels": [{"charges": "+1/0", "above_valence_band_eV": 1.45, "below_conduction_band_eV": 0.82}]}, "ground_state": {"method": "r²SCAN+rVV10", "program": "our DFT code", "energy_above_hull_meV_per_atom": 1, "magnetic_order": "none"}, "notes_on_the_results": {"notes": ["VASP then ran HSE06 on three of the defect's structures and on the perfect cell, with the atoms held. Those are the states that were stable in r²SCAN or might become so, and the hybrid hasn't tested any other charge. The valence-band top is the perfect cell's highest level, moved by r²SCAN's step from its k-point to the true top, and the gap of 2.3 eV is HSE06's by our DFT code. These values leave out spin–orbit coupling, which narrows the ground state's gap by 0.06 eV.", "As the Fermi level rises through the gap, the defect's charge goes from +1 to 0. (+1/0) lies 1.45 eV above the valence-band top and 0.82 eV below the conduction-band bottom. No negative state was found to be stable in the gap (though the crossing (0/−1) lies only 0.05 eV inside the conduction band).", "Counting from the valence-band top, the study from r²SCAN+rVV10's energies, in the same gap, has (+1/0) at 1.32 eV.", "At a charge of +1, its 6 nearest Ca (at first 3.37 Å away) move about 0.1 Å outwards. At a charge of 0, with one unpaired electron and 54% of the atoms' spin on six Ca, its 6 nearest Ca (at first 3.37 Å away) move by under 0.05 Å on average."]}, "run_times": {"this_property": ["Our DFT code, r²SCAN single point, 2 runs (16 atoms): 11 s (25 k-points) and 24 s (108 k-points) on 4 vCPUs (Intel Xeon).", "Our DFT code, r²SCAN single point with band energies (16 atoms, 25 k-points, bands at 35 k-points): 10 s on 16 vCPUs (Intel Xeon).", "Our DFT code, r²SCAN single point with band energies, 2 runs (16 atoms): 10 s (25 k-points, bands at 3 k-points) and 22 s (50 k-points, bands at 4 k-points) on 4 vCPUs (Intel Xeon).", "Our DFT code, HSE06 single point (16 atoms, 25 k-points): 54 s on 16 vCPUs (Intel Xeon).", "Our DFT code, r²SCAN DFPT Γ-point phonons, permittivity and Born charges with their ground state (16 atoms, 50 k-points, further k-points of its own for the field's response): 1.8 min on 16 vCPUs (Intel Xeon).", "pydefect, finite-size charge corrections, 9 runs: 1 to 3 s each on 4 vCPUs (AMD EPYC), summing to 20 s.", "Its runs, timed or not, include those on the perfect crystal, and the semilocal search for the defect's structures."]}}